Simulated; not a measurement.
{"formula": "CsRb2Au3Sb2", "space_group": "R-3m", "property": "effective masses", "method": {"name": "r²SCAN+rVV10 without spin–orbit coupling or phonons, as the bare bands' conductivity masses, averaged over each edge's carriers at 300 K", "program": "The DFT code and BoltzTraP2 26.3.1", "known_error": "In our tests against HSE06 with spin–orbit coupling, r²SCAN's mean masses were 8% off for the electrons of 12 semiconductors and 13% off for the holes of nine, which were mostly too light."}, "notes": ["A carrier's mass is the harmonic mean over directions.", "The distance to the next band is the least at one k-point, among the states within 0.1 eV of the edge.", "Spin–orbit coupling on its heavy atoms can change the masses markedly.", "Coordinates of k are in the reciprocal axes of the conventional cell.", "The remaining notes are on the crystal's structure and ground state.", "The gap in r²SCAN+rVV10 is typically 20 to 30% too narrow, by our tests."], "structure": {"cell": {"a": 6.475, "c": 21.87}, "sites": [["Cs", "3a", 0, 0, 0], ["Rb", "6c", 0, 0, 0.4196], ["Au", "9d", 0.5, 0, 0.5], ["Sb", "6c", 0, 0, 0.2534]], "relaxed_in": "r²SCAN+rVV10", "starting_structure": "a calculated one from the Open Quantum Materials Database"}, "values": {"electron_mass_mₑ": 0.31, "electron_masses_by_direction_mₑ": {"in the ab plane": 0.24, "along c": 0.65}, "electron_density_of_states_mass_mₑ": 0.33, "effective_density_of_conduction_states_at_300_K_per_cm3": 4.7e+18, "conduction_bottom_at": "zone-boundary point k = (0, 0, 1.5)", "distance_to_the_next_conduction_band_eV": 0.56, "hole_mass_mₑ": 0.52, "hole_masses_by_direction_mₑ": {"in the ab plane": 0.69, "along c": 0.35}, "hole_density_of_states_mass_mₑ": 2.4, "effective_density_of_valence_states_at_300_K_per_cm3": 9.3e+19, "valence_top_at": "zone-boundary point k = (0, 0.5, 1)", "distance_to_the_next_valence_band_eV": 0.17}, "ground_state": {"method": "r²SCAN+rVV10", "program": "dft", "energy_above_hull_meV_per_atom": 0, "magnetic_order": "none"}, "run_times": {"this_property": ["r²SCAN+rVV10 single point with band energies, 2 runs (8 atoms, 50 k-points): 6 s (bands at 1 k-point) and 14 s (bands at 28 k-points) on 4 vCPUs (AMD EPYC).", "r²SCAN+rVV10 single point with band energies, 5 runs (8 atoms, 50 k-points): from 10 s (bands at 148 k-points) to 21 s (bands at 320 k-points) on 16 vCPUs, summing to 74 s.", "BoltzTraP2, band interpolation and Boltzmann transport (8 atoms, 3 bands, 654 irreducible k-points): 13 s on 4 vCPUs (Intel Xeon).", "Together these used 22 vCPU-minutes."]}}